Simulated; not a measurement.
{"formula": "CdZnO2", "space_group": "P-4m2", "property": "band gap under pressure", "method": {"name": "r²SCAN, from cells of slightly less and more volume with the shape and atoms relaxed, at 0 K", "program": "dft", "known_error": "In our tests of r²SCAN on nine mostly stiff crystals without moments, the gap's dE/d ln V was on average 1.0 eV from the measured one and its dE/dP 7 meV per GPa, though a soft crystal's error per GPa can be many times that."}, "notes": ["The remaining notes are on the crystal's structure and ground state.", "The gap of an oxide of Zn, Cd, In or tetravalent Sn in r²SCAN is often half the real one."], "caution": "Some of these results are doubtful; see the notes after them.", "values": {"gap_slope_with_pressure_meV_per_GPa": 0.4, "gap_slope_with_log_volume_eV": -0.05, "least_direct_gap_slope_with_log_volume_eV": -0.05, "hydrostatic_bulk_modulus_GPa": 126}, "structure": {"cell": {"a": 3.363, "c": 4.9}, "sites": [["Cd", "1a", 0, 0, 0], ["Zn", "1c", 0.5, 0.5, 0.5], ["O", "2g", 0, 0.5, 0.2851]], "relaxed_in": "r²SCAN", "starting_structure": "a calculated one from the Alexandria database"}, "ground_state": {"method": "r²SCAN", "program": "dft", "energy_above_hull_meV_per_atom": 74, "band_gap_eV": 0.37, "magnetic_order": "none"}, "notes_on_the_results": {"notes": ["With 1% less and more volume (steps of 0.01 in ln V), and the shape and atoms relaxed, the pressure changes by +1.29 and −1.24 GPa, which is a bulk modulus of 126 GPa. Each 1% of volume changes a by 0.40% and c by 0.20%.", "The r²SCAN gap changes by 0 meV when squeezed and by −1 meV when stretched, so dE/d ln V is −0.05 eV and dE/dP is 0.4 meV per GPa.", "The gap stays direct, so the least direct gap has nearly the same slope.", "A slope of under 1 eV in the volume is within the method's error, so even its sign is unsure.", "The remaining notes are on the crystal's structure and ground state.", "Another structure of this formula, one from Alexandria in space group Pna2_1, lies 33 meV per atom below the crystal."]}, "run_times": {"this_property": ["r²SCAN relaxation in a fixed cell, 5 runs (4 atoms, 640 k-points): from 9 s (1 step) to 13 s (3 steps) on 4 vCPUs (AMD EPYC), summing to 52 s.", "r²SCAN single point with band energies, 3 runs (4 atoms, 392 k-points, bands at 42 k-points): 7 to 9 s each on 4 vCPUs (AMD EPYC), summing to 24 s.", "Together these used 5.1 vCPU-minutes."]}}